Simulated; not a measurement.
{"formula": "SrPdF5", "space_group": "C2/c", "property": "effective masses", "method": {"name": "r²SCAN without spin–orbit coupling or phonons, as the bare bands' conductivity masses, averaged over each edge's carriers at 300 K", "program": "The DFT code and BoltzTraP2 26.3.1", "known_error": "We have no test on magnets or on bands as narrow as its electrons', whose masses depend strongly on the functional, and whose real carriers often hop as small polarons."}, "notes": ["A carrier's mass is the harmonic mean over directions.", "The distance to the next band is the least at one k-point, among the states within 0.1 eV of the edge.", "The moments are held in their order, which a real crystal may have lost at 300 K. Another order, even of nearly the same energy, can halve or double a heavy mass.", "Values are capped at 50 mₑ. A heavier mass is only rough, and the interpolation's noise can make it far too light.", "Coordinates of k are in the reciprocal axes of the conventional cell.", "The remaining notes are on the crystal's structure and ground state.", "r²SCAN can choose the wrong magnetic order, or give one to a crystal that really has none."], "caution": "Some of these results are doubtful; see the notes after them.", "values": {"electron_mass_mₑ": 3.5, "electron_masses_by_direction_mₑ": {"along b": 1.6, "at 2° from the normal to the bc plane": 6.7, "at 2° from c": 12}, "electron_density_of_states_mass_mₑ": 4.8, "effective_density_of_conduction_states_at_300_K_per_cm3": 2.6e+20, "conduction_bottom_at": "zone-boundary point k = (1, 0, 0)", "distance_to_the_next_conduction_band_of_its_spin_eV": 0.06, "hole_mass_mₑ": 0.93, "hole_masses_by_direction_mₑ": {"along c": 0.33, "along b": 5.3, "normal to the bc plane": "over 50"}, "hole_density_of_states_mass_mₑ": 5.0, "effective_density_of_valence_states_at_300_K_per_cm3": 2.8e+20, "valence_top_at": "zone-boundary point k = (0.5, 0.5, −0.5)", "distance_to_the_next_valence_band_of_its_spin_eV": 0.92}, "structure": {"cell": {"a": 9.561, "b": 6.575, "c": 8.405, "beta": 116.18}, "sites": [["Sr", "4e", 0, 0.4534, 0.25], ["Pd", "4a", 0, 0, 0], ["F", "4e", 0, 0.0707, 0.25], ["F", "8f", 0.0079, 0.2987, 0.9771], ["F", "8f", 0.2248, 0.0136, 0.6141]], "relaxed_in": "r²SCAN", "starting_structure": "a calculated one from the Alexandria database"}, "ground_state": {"method": "r²SCAN", "program": "dft", "energy_above_hull_meV_per_atom": 27, "magnetic_order": "antiferromagnetic"}, "notes_on_the_results": {"notes": ["Holes, whose edge lies at the zone-boundary point k = (0.5, 0.5, −0.5): 0.33 mₑ along c, 5.34 along b and 540 normal to the bc plane, with a harmonic mean of 0.93. Their density-of-states mass, with all bands and valleys, is 4.96 mₑ. At the edge's own wavevector, the next band of its spin lies 1.07 eV lower. Among the states within 0.1 eV of the edge, that vertical distance falls to about 0.92 eV.", "The gap of these bands, 1.16 eV, is well under HSE06's, 2.86, so their edges may be other states than the real ones, or have other shapes.", "A check of the slopes at some points suggests that the interpolation makes the electrons about 9% too heavy.", "The remaining notes are on the crystal's structure and ground state.", "Without a U, the gap in r²SCAN of a compound with moments on an open d shell can be several times too narrow."]}, "run_times": {"this_property": ["r²SCAN single point with band energies, 5 runs (14 atoms, 189 k-points, spin-polarised): from 37 s (bands at 271 k-points) to 46 s (bands at 123 k-points) on 16 vCPUs (AMD EPYC), summing to 3.4 min.", "BoltzTraP2, band interpolation and Boltzmann transport (14 atoms, 6 bands, 635 irreducible k-points): 15 s on 4 vCPUs (Intel Xeon).", "Together these used 56 vCPU-minutes."]}}